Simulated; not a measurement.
{"formula": "TlSrGaF6", "space_group": "P312", "property": "effective masses", "method": {"name": "r²SCAN without spin–orbit coupling or phonons, as the bare bands' conductivity masses, averaged over each edge's carriers at 300 K", "program": "The DFT code and BoltzTraP2 26.3.1", "known_error": "Without spin–orbit coupling, masses in compounds of Tl, Pb, Bi, Po or At can be far off, and in our tests on two lead chalcogenides were about four times the measured ones or more."}, "notes": ["A carrier's mass is the harmonic mean over directions.", "The distance to the next band is the least at one k-point, among the states within 0.1 eV of the edge.", "Spin–orbit coupling on its heavy atoms can change the masses markedly.", "Coordinates of k are in the reciprocal axes of the conventional cell.", "The remaining notes are on the crystal's structure and ground state.", "Without spin–orbit coupling, the gap in r²SCAN of a halide of Tl or Pb is typically about 10% too narrow.", "With spin–orbit coupling a gap in r²SCAN is usually too narrow, so it needn't be nearer the real one than the gap without."], "values": {"electron_mass_mₑ": 0.8, "electron_masses_by_direction_mₑ": {"in the ab plane": 0.84, "along c": 0.73}, "electron_density_of_states_mass_mₑ": 1.1, "effective_density_of_conduction_states_at_300_K_per_cm3": 3.1e+19, "conduction_bottom_at": "A", "distance_to_the_next_conduction_band_eV": 1.19, "hole_mass_mₑ": 1.6, "hole_masses_by_direction_mₑ": {"in the ab plane": 1.7, "along c": 1.4}, "hole_density_of_states_mass_mₑ": 2.4, "effective_density_of_valence_states_at_300_K_per_cm3": 9.4e+19, "valence_top_at": "near k = (0.67, −0.33, 0.21)", "distance_to_the_next_valence_band_eV": 1.43}, "structure": {"cell": {"a": 5.923, "c": 5.522}, "sites": [["Tl", "1a", 0, 0, 0], ["Sr", "1d", "1/3", "2/3", 0.5], ["Ga", "1f", "2/3", "1/3", 0.5], ["F", "6l", 0.4066, 0.0626, 0.6945]], "relaxed_in": "r²SCAN", "starting_structure": "a calculated one from the Alexandria database"}, "ground_state": {"method": "r²SCAN", "program": "dft", "energy_above_hull_meV_per_atom": 78, "magnetic_order": "none"}, "run_times": {"this_property": ["r²SCAN single point with band energies, 3 runs (9 atoms, 4×4×4 k-mesh): from 9 s (bands at 63 k-points) to 23 s (bands at 52 k-points) on 4 vCPUs, summing to 44 s.", "r²SCAN single point with band energies, 3 runs (9 atoms, 4×4×4 k-mesh): from 10 s to 14 s (both of those: bands at 320 k-points) on 16 vCPUs (Intel Xeon), summing to 36 s.", "BoltzTraP2, band interpolation and Boltzmann transport (9 atoms, 2 bands, 278 irreducible k-points): 4 s on 4 vCPUs (AMD EPYC).", "Together these used 13 vCPU-minutes."]}}